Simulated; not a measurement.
{"material": "amorphous Zr₃₆Hf₂₆La₂₆Mg₁₂ oxide", "nominal_atomic_percent": {"Hf": 9.45, "La": 9.45, "Mg": 4.36, "O": 63.64, "Zr": 13.09}, "how_its_cells_were_made": "The learned potential PET-MAD-S 1.6 cooled 6 melts of about 100 atoms (starting temperature 4100 to 4500 K) at 90 to 300 K/ps, with its pressure corrected to DFT's, to 45% of their starting temperature, and then to 300 K in a few ps. VASP, in r²SCAN+rVV10 without spin, then relaxed each glass's atoms and volume at 0 K. Springs kept the hot anions from pairing. So fast a quench leaves more disorder than a real glass has, and the composition may really crystallise or unmix.", "cell": "Number 6 of 6. One cell's values scatter about the glass's.", "atoms_in_the_cell": {"Hf": 10, "La": 8, "Mg": 4, "O": 62, "Zr": 13}, "structure": {"method": "A learned potential's quench, last relaxed in r²SCAN+rVV10 by our DFT code.", "cubic_cell_side_angstrom": 10.878, "positions_angstrom": {"Hf": [[8.68, 4.1, 0.72], [0.68, 2.51, 1.41], [8.92, 8.96, 4.18], [5.97, 2.81, 1.97], [1.63, 2.47, 5.96], [0.12, 7.23, 1.55], [5.21, 1.73, 8.1], [1.19, 10.37, 3.69], [8.72, 1.3, 9.85], [6.34, 2.93, 5.26]], "La": [[3.8, 10.35, 5.83], [10.88, 4.69, 8.96], [7.39, 9.72, 7.45], [3.41, 4.96, 3.6], [2.31, 0.28, 9.75], [7.81, 8.09, 10.83], [3.86, 8.64, 1.91], [4.14, 8.24, 8.95]], "Mg": [[2.37, 6.54, 10.72], [8.62, 2.74, 7.35], [10.78, 0.0, 6.93], [5.43, 5.62, 0.91]], "O": [[5.36, 1.33, 6.08], [2.56, 4.96, 9.57], [8.21, 7.76, 2.63], [10.04, 7.96, 5.5], [7.34, 6.76, 7.65], [0.8, 9.2, 7.4], [0.05, 0.92, 2.6], [10.25, 10.73, 4.95], [8.22, 10.58, 0.16], [10.18, 8.66, 0.28], [4.33, 4.01, 1.37], [8.11, 5.71, 10.37], [2.32, 6.9, 7.63], [9.95, 5.64, 2.05], [10.63, 8.91, 2.84], [3.78, 6.26, 5.59], [0.98, 5.89, 4.72], [1.43, 1.16, 7.42], [1.91, 8.73, 9.89], [1.27, 4.06, 7.22], [8.97, 5.36, 4.58], [7.45, 7.49, 5.14], [4.68, 1.65, 10.14], [10.59, 6.7, 7.63], [5.27, 8.63, 6.78], [4.33, 7.01, 0.06], [8.62, 3.28, 9.45], [10.8, 2.8, 4.93], [5.73, 4.39, 10.15], [7.64, 2.35, 0.69], [2.21, 0.9, 4.69], [9.08, 8.85, 8.76], [2.0, 10.11, 1.93], [5.07, 5.75, 7.88], [8.91, 4.66, 7.41], [7.48, 10.15, 4.97], [6.42, 5.04, 5.19], [3.84, 3.16, 8.22], [4.08, 9.94, 10.76], [5.37, 6.52, 2.81], [10.58, 0.93, 10.8], [2.05, 8.9, 4.82], [8.26, 2.38, 5.53], [9.56, 3.08, 2.56], [2.2, 2.31, 0.15], [4.8, 9.8, 3.82], [7.1, 4.67, 1.96], [6.86, 0.79, 9.0], [5.39, 0.93, 1.72], [7.09, 1.81, 3.5], [6.58, 3.23, 7.46], [9.32, 0.93, 7.95], [0.38, 6.54, 10.45], [6.3, 9.11, 9.5], [6.25, 9.41, 1.46], [2.02, 6.87, 1.81], [10.61, 3.73, 0.23], [1.43, 3.79, 2.71], [3.23, 3.64, 5.63], [8.6, 10.64, 2.79], [5.1, 3.27, 3.71], [4.11, 10.85, 8.12]], "Zr": [[3.76, 3.52, 10.31], [9.96, 10.4, 1.29], [3.15, 4.97, 7.28], [0.11, 8.18, 9.04], [9.22, 1.53, 3.98], [7.27, 6.15, 3.45], [8.92, 6.38, 6.38], [1.2, 7.52, 6.05], [6.43, 10.64, 3.12], [5.83, 10.82, 10.77], [7.01, 4.92, 8.69], [5.64, 6.74, 6.17], [10.64, 4.57, 3.78]]}}, "density": {"method": "The volume that VASP's r²SCAN+rVV10 gave after the learned potential's quench.", "known_error": "It was 4% from the measured density (root mean square) in 45 oxide glasses and dense films.", "g_per_cm3": 6.67}, "thermal_conductivity": {"method": "Calculated by the harmonic theory of Allen and Feldman, in r²SCAN+rVV10 without spin, by our plane-wave PAW DFT code. That relaxed the cell's atoms again at its volume, to 0.003 eV/Å, and found its force constants by perturbation theory, at 500 eV and Γ. They were interpolated to 4×4×4 wavevectors, with the long-ranged forces of the Born charges. A mode's diffusivity sums its couplings to the others by the heat flux, and we gave that sum's delta function a Gaussian's standard deviation of 1.1 meV, which is four spacings of the lower half of the modes. The modes have Bose–Einstein statistics, and the structure is frozen at every temperature. Anharmonicity, the long free paths of sound waves, any electrons' heat and a film's interfaces are left out.", "known_error": "It usually reads low, and it failed its check on films. For about 55 bulk oxide glasses at room temperature, it gave a median 0.8 of the measured value, and 0.65 to 1.1 for eight in ten. About a quarter of those were measured as diffusivities, which we multiplied by our own heat capacities. For 19 oxide and nitride films the median was 0.8 too, but that range was 0.5 to 1.6, and it predicted the changes between one laboratory's films no better than assuming none. In–Zn and In–Ga–Zn oxides read 0.45 to 0.75, and no oxide of Hf or Zr could be checked. Other temperatures are nearly unchecked, and the cold values can be much lower still, as Si₃N₄'s was at 100 K.", "at_300_k_w_per_m_k": 0.824, "along_x_y_and_z_at_300_k_w_per_m_k": [0.771, 0.803, 0.899], "by_temperature_w_per_m_k": {"100 K": 0.403, "150 K": 0.564, "200 K": 0.682, "250 K": 0.766, "300 K": 0.824, "400 K": 0.896, "500 K": 0.935, "600 K": 0.958}}, "dielectric_response": {"method": "Perturbation theory in r²SCAN+rVV10 by our DFT code, on a shifted 2×2×2 mesh, with the ions' part from the harmonic modes at Γ. One soft mode can dominate that part in a cell.", "known_error": "These weren't themselves checked against measurements. In 356 oxide cells both constants were a median 2% above those of a method in VASP, whose static constant erred by about 25% against measured oxides. That one was 1.6 to 1.8 times too high for five of nine films with much La or Zr, and only 0.4 to 0.6 of the four highest measured constants, those of Nb₂O₅, SrTa₂O₆, LaLuO₃ and a bismuth borate.", "electronic_dielectric_constant": 4.32, "static_dielectric_constant": 19.7, "mean_born_charges_e": {"Hf": 4.78, "La": 4.31, "Mg": 2.1, "O": -2.5, "Zr": 4.96}}, "notes_on_the_results": {"remarks": ["1 of the 6 melts showed Bragg peaks at first, and ended amorphous only when cooled again, faster."]}, "run_times": ["r²SCAN+rVV10 relaxation, perturbation theory with a field and Allen–Feldman sums in our DFT code (97 atoms): 675 s on 16 vCPUs (AMD EPYC)."]}